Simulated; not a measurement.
{"formula": "(O2)FeF6", "space_group": "P-1", "property": "magnetic ground state among collinear orders", "method": {"name": "r²SCAN+rVV10", "program": "dft", "known_error": "On insulators without a U in our tests, it told rightly whether a magnet has a net moment or is an antiferromagnet in 124 of 135, missed measured ordered moments by 0.4 μB on average, and gave an order to 9 of 22 that really have none. Its competing phases and elements may have used any of our builds. Put on one zero, their energies agreed within 0.13 meV per atom in nine of ten, but about one magnetic run in fifty ended in another state."}, "notes": ["The moments are spins alone, and a site's is that within a sphere whose radius is about 0.4 of its atom's shortest bond.", "A label such as F1 counts that element's sites, in the structure's order.", "Without a U, the gap in r²SCAN+rVV10 of a compound with moments on an open d shell can be several times too narrow."], "caution": "Some of these results are doubtful; see the notes after them.", "values": {"magnetic_order": "antiferromagnetic", "kind_of_order_is_decided_in_this_method": true, "net_moment_μB_per_formula_unit": 0.0, "site_moments_μB": {"Fe": [2.27, -2.27], "O": [0.29, -0.29], "F1": [0.1, -0.1], "F2": [0.08, -0.08], "F3": [0.07, -0.07]}, "list_of_orders": [{"order": "the ground state's order (spins opposed in none of the Fe–Fe pairs at 4.82 Å, all at 4.88 Å and all at 4.93 Å)", "energy_meV_per_magnetic_atom": -2.7}, {"order": "spins opposed in all of the Fe–Fe pairs at 4.82 Å, all at 4.88 Å and none at 4.93 Å", "energy_meV_per_magnetic_atom": -1.9}, {"order": "parallel spins on Fe with O opposed", "energy_meV_per_magnetic_atom": 0}, {"order": "spins opposed in all of the Fe–Fe pairs at 4.82 Å, none at 4.88 Å and all at 4.93 Å", "energy_meV_per_magnetic_atom": 0.9}]}, "structure": {"cell": {"a": 4.883, "b": 4.933, "c": 4.816, "alpha": 73.91, "beta": 97.71, "gamma": 77.62}, "sites": [["Fe", "1a", 0, 0, 0], ["O", "2i", 0.4841, 0.4155, 0.4443], ["F", "2i", 0.0809, 0.2001, 0.6788], ["F", "2i", 0.3047, 0.0361, 0.2104], ["F", "2i", 0.2091, 0.6743, 0.9726]], "relaxed_in": "r²SCAN+rVV10", "starting_structure": "a calculated one, made by putting other elements into a structure from the Materials Project or the Crystallography Open Database and relaxing it with the learned potential PET-OMat"}, "ground_state": {"method": "r²SCAN+rVV10", "program": "dft", "energy_above_hull_meV_per_atom": 0}, "notes_on_the_results": {"notes": ["By their coarse meshes of k-points, the list's energies can be several meV off.", "The crystal's relaxation moved far from the starting structure.", "Spins are parallel out to 4.82 Å, and opposed in all of the Fe–Fe pairs at 4.88 Å and in all at 4.93 Å. The spins form alternating (110) layers, 3.8 Å apart.", "This is the lowest state found from 50 collinear starts. The list's distances and energies, per Fe, are from rougher runs with fewer k-points, on one structure close to the final one. With the two compared states relaxed and with the full k-points, this state lies 2.6 meV per Fe below the state whose large Fe spins are parallel. Spins are opposed in all of the contacts between its O₂ radicals and their nearest Fe atoms, at 3.26 to 3.28 Å. In the list, each spin on O was started as it lies to its nearest metal spin in this state, unless it has other directions. The list leaves out further states."]}}